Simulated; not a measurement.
{"formula": "TaNbO5", "space_group": "Cc", "property": "infrared spectrum", "method": {"name": "r²SCAN, from the harmonic vibrations at Γ and the Born charges", "program": "dft", "known_error": "In our tests of r²SCAN on 200 measured infrared and Raman lines of 41 crystals, half of the frequencies were within 1.6% and nine in ten within 7%, soft ones worst, but no intensity was compared with a measurement."}, "notes": ["By symmetry, the optical modes are 19A′ + 20A″, seen in both Raman and infrared spectra.", "Only a few kinds of bond are examined in naming a mode's motion, so it may also stretch others.", "The lines are at their harmonic, transverse frequencies. Stability away from Γ wasn't calculated. Intensities are areas, averaged over directions and for a mole of the formula as it's written. A relative one has the largest as 100. Brackets give the direction of the field that is absorbed. Only the main shares of the kinetic energy are given.", "The values leave out spin–orbit coupling.", "The remaining notes are on the crystal's structure and ground state.", "Another structure of this formula, one from our own calculations in space group P-1, lies 47 meV per atom below the crystal.", "In a wide-gap oxide of Ti, V, Nb, Ta, Mo or W, the gap in r²SCAN is typically 0 to 15% below the measured edge of absorption, by our tests."], "values": {"infrared_active_lines": 39, "strongest_line_cm-1": 599, "its_intensity_km_per_mol": 2847, "total_intensity_km_per_mol": 14741, "highest_polar_longitudinal_frequency_cm-1": 1001, "lines": [{"frequency_cm-1": 70, "symmetry": "A′ (⊥ b)", "relative_intensity": 2, "raman_active": true, "kinetic_energy": "Ta 53%, Nb 35%"}, {"frequency_cm-1": 96, "symmetry": "A″ (∥ b)", "relative_intensity": 0, "raman_active": true, "kinetic_energy": "O 92%"}, {"frequency_cm-1": 115, "symmetry": "A″ (∥ b)", "relative_intensity": 8, "raman_active": true, "kinetic_energy": "O 64%, Nb 26%"}, {"frequency_cm-1": 121, "symmetry": "A″ (∥ b)", "relative_intensity": 0, "raman_active": true, "kinetic_energy": "Nb 36%, O 36%, Ta 28%"}, {"frequency_cm-1": 140, "symmetry": "A′ (⊥ b)", "relative_intensity": 5, "raman_active": true, "kinetic_energy": "Ta 42%, Nb 32%, O 26%"}, {"frequency_cm-1": 151, "symmetry": "A″ (∥ b)", "relative_intensity": 0, "raman_active": true, "kinetic_energy": "O 45%, Ta 40%, Nb 15%"}, {"frequency_cm-1": 156, "symmetry": "A′ (⊥ b)", "relative_intensity": 11, "raman_active": true, "kinetic_energy": "O 64%, Ta 27%"}, {"frequency_cm-1": 190, "symmetry": "A″ (∥ b)", "relative_intensity": 58, "raman_active": true, "kinetic_energy": "O 77%"}, {"frequency_cm-1": 191, "symmetry": "A′ (⊥ b)", "relative_intensity": 3, "raman_active": true, "kinetic_energy": "O 91%"}, {"frequency_cm-1": 199, "symmetry": "A″ (∥ b)", "relative_intensity": 0, "raman_active": true, "kinetic_energy": "Ta 45%, O 45%"}, {"frequency_cm-1": 211, "symmetry": "A′ (⊥ b)", "relative_intensity": 20, "raman_active": true, "kinetic_energy": "O 82%, Ta 15%"}, {"frequency_cm-1": 231, "symmetry": "A′ (⊥ b)", "relative_intensity": 24, "raman_active": true, "kinetic_energy": "O 87%"}, {"frequency_cm-1": 236, "symmetry": "A″ (∥ b)", "relative_intensity": 2, "raman_active": true, "kinetic_energy": "Ta 47%, O 40%"}, {"frequency_cm-1": 253, "symmetry": "A′ (⊥ b)", "relative_intensity": 7, "raman_active": true, "kinetic_energy": "Nb 52%, O 27%, Ta 21%"}, {"frequency_cm-1": 263, "symmetry": "A″ (∥ b)", "relative_intensity": 2, "raman_active": true, "kinetic_energy": "Ta 38%, Nb 31%, O 31%"}, {"frequency_cm-1": 283, "symmetry": "A′ (⊥ b)", "relative_intensity": 23, "raman_active": true, "kinetic_energy": "O 77%"}, {"frequency_cm-1": 284, "symmetry": "A″ (∥ b)", "relative_intensity": 0, "raman_active": true, "kinetic_energy": "O 75%, Nb 19%"}, {"frequency_cm-1": 312, "symmetry": "A″ (∥ b)", "relative_intensity": 5, "raman_active": true, "kinetic_energy": "O 76%, Nb 23%"}, {"frequency_cm-1": 313, "symmetry": "A′ (⊥ b)", "relative_intensity": 18, "raman_active": true, "kinetic_energy": "O 78%, Nb 20%"}, {"frequency_cm-1": 318, "symmetry": "A′ (⊥ b)", "relative_intensity": 2, "raman_active": true, "kinetic_energy": "O 96%"}, {"frequency_cm-1": 346, "symmetry": "A′ (⊥ b)", "relative_intensity": 0, "raman_active": true, "kinetic_energy": "O 95%"}, {"frequency_cm-1": 351, "symmetry": "A″ (∥ b)", "relative_intensity": 2, "raman_active": true, "kinetic_energy": "O 84%"}, {"frequency_cm-1": 369, "symmetry": "A″ (∥ b)", "relative_intensity": 6, "raman_active": true, "kinetic_energy": "O 81%, Nb 17%"}, {"frequency_cm-1": 396, "symmetry": "A′ (⊥ b)", "relative_intensity": 1, "raman_active": true, "kinetic_energy": "O 96%"}, {"frequency_cm-1": 404, "symmetry": "A′ (⊥ b)", "relative_intensity": 3, "raman_active": true, "kinetic_energy": "O 62%, Nb 28%"}, {"frequency_cm-1": 409, "symmetry": "A″ (∥ b)", "relative_intensity": 0, "raman_active": true, "kinetic_energy": "O 93%"}, {"frequency_cm-1": 424, "symmetry": "A″ (∥ b)", "relative_intensity": 0, "raman_active": true, "kinetic_energy": "O 89%"}, {"frequency_cm-1": 478, "symmetry": "A′ (⊥ b)", "relative_intensity": 13, "raman_active": true, "kinetic_energy": "O 98%", "motion": "stretches Ta–O"}, {"frequency_cm-1": 515, "symmetry": "A″ (∥ b)", "relative_intensity": 32, "raman_active": true, "kinetic_energy": "O 96%", "motion": "stretches Ta–O"}, {"frequency_cm-1": 583, "symmetry": "A′ (⊥ b)", "relative_intensity": 53, "raman_active": true, "kinetic_energy": "O 87%", "motion": "stretches Nb–O and Ta–O"}, {"frequency_cm-1": 599, "symmetry": "A′ (⊥ b)", "relative_intensity": 100, "raman_active": true, "kinetic_energy": "O 92%", "motion": "stretches Ta–O and Nb–O"}, {"frequency_cm-1": 610, "symmetry": "A″ (∥ b)", "relative_intensity": 24, "raman_active": true, "kinetic_energy": "O 95%", "motion": "stretches Nb–O and Ta–O"}, {"frequency_cm-1": 613, "symmetry": "A′ (⊥ b)", "relative_intensity": 36, "raman_active": true, "kinetic_energy": "O 92%", "motion": "stretches Nb–O and Ta–O"}, {"frequency_cm-1": 622, "symmetry": "A″ (∥ b)", "relative_intensity": 24, "raman_active": true, "kinetic_energy": "O 80%, Nb 18%", "motion": "stretches Nb–O"}, {"frequency_cm-1": 680, "symmetry": "A′ (⊥ b)", "relative_intensity": 18, "raman_active": true, "kinetic_energy": "O 92%", "motion": "stretches Nb–O and Ta–O"}, {"frequency_cm-1": 692, "symmetry": "A″ (∥ b)", "relative_intensity": 2, "raman_active": true, "kinetic_energy": "O 89%", "motion": "stretches Ta–O and Nb–O"}, {"frequency_cm-1": 886, "symmetry": "A″ (∥ b)", "relative_intensity": 3, "raman_active": true, "kinetic_energy": "O 97%", "motion": "stretches Ta–O and Nb–O"}, {"frequency_cm-1": 949, "symmetry": "A″ (∥ b)", "relative_intensity": 10, "raman_active": true, "kinetic_energy": "O 96%", "motion": "stretches Ta–O and Nb–O"}, {"frequency_cm-1": 959, "symmetry": "A′ (⊥ b)", "relative_intensity": 0, "raman_active": true, "kinetic_energy": "O 100%", "motion": "stretches Ta–O and Nb–O"}]}, "structure": {"cell": {"a": 8.301, "b": 6.425, "c": 7.726, "beta": 117.77}, "sites": [["Ta", "4a", 0, 0.0145, 0], ["Nb", "4a", 0.0032, 0.4426, 0.3179], ["O", "4a", 0.0026, 0.0965, 0.2367], ["O", "4a", 0.0305, 0.2961, 0.9322], ["O", "4a", 0.2405, 0.4505, 0.3386], ["O", "4a", 0.2679, 0.0347, 0.6163], ["O", "4a", 0.4852, 0.2049, 0.0181]], "relaxed_in": "r²SCAN", "starting_structure": "a calculated one from the Alexandria database"}, "ground_state": {"method": "r²SCAN", "program": "dft", "energy_above_hull_meV_per_atom": 50, "magnetic_order": "none"}, "notes_on_the_results": {"notes": ["The Born charges, as means over directions and each element's atoms, are 8.00 for Ta, 6.51 for Nb and −2.90 for O. A line's dipole needn't follow from the mean Born charges, since their principal values run from −6.68 to −0.97 for O."]}, "run_times": {"this_property": ["r²SCAN DFPT Γ-point phonons, permittivity and Born charges with their ground state (14 atoms, 60 k-points, further k-points of its own for the field's response): 71 s on 16 vCPUs (Intel Xeon)."]}}